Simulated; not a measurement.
{"formula": "Sc5Bi4Te", "space_group": "I4/m", "property": "electron–phonon coupling and superconductivity", "method": {"name": "Harmonic phonons and their coupling to the electrons by linear response in r²SCAN, without spin–orbit coupling, and then the isotropic Eliashberg equations, with an assumed μ* of 0.13, the conventional value (arXiv:cond-mat/9604124), which we take at the phonons' root mean square energy", "program": "dft", "known_error": "In our tests on 39 superconductors it gave 0.3 to 5.5 times the measured transition temperature, and typically 1.3 times, on 20 its λ was typically 1.5 times the value inferred from experiment, and a few metals that hardly superconduct, or don't, got transitions of up to 12 K."}, "notes": ["The mesh of phonons stands for a supercell 12 Å wide. The electrons' smearing of 0.4 eV, with which the phonons were calculated, can hide a weak charge-density wave. For the sums over the Fermi surface, the phonons and their coupling were interpolated onto a much denser mesh.", "Spin–orbit coupling is left out, which may matter with Bi.", "A transition temperature of zero means that none was found down to 0.1 K."], "caution": "Some of these results are doubtful; see the notes after them.", "structure": {"cell": {"a": 9.421, "c": 5.958}, "sites": [["Sc", "2a", 0, 0, 0], ["Sc", "8h", 0.1986, 0.3992, 0], ["Bi", "8h", 0.1, 0.7006, 0], ["Te", "2b", 0, 0, 0.5]], "relaxed_in": "r²SCAN+rVV10", "starting_structure": "a calculated one from the Alexandria database"}, "values": {"electron_phonon_coupling_lambda": 0.16, "lambda_by_the_element_that_moves": {"Sc": 0.1, "Bi": 0.05, "Te": 0.01}, "three_lowest_branches_share_of_lambda_percent": 7, "most_strongly_coupled_share_of_the_zone_that_gives_half_of_lambda_percent": 39, "superconducting_temperature_K": 0.0, "superconducting_temperature_at_other_mu_star_K": {"0.10": 0, "0.16": 0}, "superconducting_temperature_anisotropic_K": 0.0, "sommerfeld_coefficient_with_phonon_enhancement_mJ_per_K2_per_mol_of_formula_units": 8.0, "states_of_both_spins_at_fermi_level_per_eV_per_atom": 0.29, "plasma_energy_eV": 3.0, "root_mean_square_fermi_speed_1e6_m_per_s": 0.56, "coupling_weighted_logarithmic_mean_phonon_energy_meV": 16, "coupling_weighted_root_mean_square_phonon_energy_meV": 19, "lambda_times_mean_square_phonon_energy_meV2": 59, "phonon_energy_below_which_half_of_lambda_lies_meV": 21, "highest_phonon_energy_meV": 28}, "ground_state": {"method": "r²SCAN+rVV10", "program": "dft", "energy_above_hull_meV_per_atom": 8, "magnetic_order": "none"}, "notes_on_the_results": {"notes": ["The values aren't for the structure given, but for the one to which it relaxes again in r²SCAN without dispersion forces, where its volume is 1.4% larger.", "With an eighth of the points on the mesh for the Fermi surface, λ comes out 2% lower. The full mesh's density of states is within 3% of the converged one. The phonons' own mesh wasn't refined."]}, "run_times": {"this_property": ["r²SCAN single point, 2 runs (10 atoms): 7 s (32 k-points) and 21 s (320 k-points) on 4 vCPUs (Intel Xeon).", "r²SCAN relaxation (10 atoms, 160 k-points, 4 steps): 8 s on 16 vCPUs (AMD EPYC).", "r²SCAN DFPT electron–phonon coupling with its ground state, Boltzmann resistivity and Eliashberg equations (10 atoms, 6×6×6 k-mesh, 2×2×2 q-mesh, 14×14×14 fine k- and q-mesh): 26 min on 60 vCPUs (Intel Xeon).", "Together these used 26 vCPU-hours."]}}